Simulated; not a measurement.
{"formula": "Ga2Ti7O6", "space_group": "C2/m", "property": "electron–phonon coupling and superconductivity", "method": {"name": "Harmonic phonons and their coupling to the electrons by linear response in r²SCAN, without spin–orbit coupling, and then the isotropic Eliashberg equations, with an assumed μ* of 0.13, the conventional value (arXiv:cond-mat/9604124), which we take at the phonons' root mean square energy", "program": "dft", "known_error": "In our tests on 39 superconductors it gave 0.3 to 5.5 times the measured transition temperature, and typically 1.3 times, on 20 its λ was typically 1.5 times the value inferred from experiment, and a few metals that hardly superconduct, or don't, got transitions of up to 12 K."}, "notes": ["The mesh of phonons stands for a supercell 11 Å wide. The electrons' smearing of 0.4 eV, with which the phonons were calculated, can hide a weak charge-density wave. For the sums over the Fermi surface, the phonons and their coupling were interpolated onto a much denser mesh.", "A transition temperature of zero means that none was found down to 0.1 K.", "Our own script gets the gap at 0 K, which is Δ and not 2Δ, from the isotropic transition by Mitrović's fit, the coherence length from that gap, and the penetration depth from λ and the plasma energy, as means over directions for a crystal without defects."], "caution": "Some of these results are doubtful; see the notes after them.", "values": {"electron_phonon_coupling_lambda": 0.38, "lambda_by_the_element_that_moves": {"Ga": 0.07, "Ti": 0.21, "O": 0.09}, "three_lowest_branches_share_of_lambda_percent": 23, "most_strongly_coupled_share_of_the_zone_that_gives_half_of_lambda_percent": 43, "superconducting_temperature_K": 0.29, "superconducting_temperature_at_other_mu_star_K": {"0.10": 0.79, "0.16": 0}, "superconducting_temperature_anisotropic_K": 0.32, "superconducting_temperature_by_mcmillans_formula_K": 0.34, "superconducting_temperature_by_allen_and_dynes_formula_K": 0.35, "superconducting_gap_meV": 0.044, "london_penetration_depth_nm": 120, "coherence_length_nm": 790, "sommerfeld_coefficient_with_phonon_enhancement_mJ_per_K2_per_mol_of_formula_units": 16, "states_of_both_spins_at_fermi_level_per_eV_per_atom": 0.32, "plasma_energy_eV": 1.9, "root_mean_square_fermi_speed_1e6_m_per_s": 0.23, "coupling_weighted_logarithmic_mean_phonon_energy_meV": 27, "coupling_weighted_root_mean_square_phonon_energy_meV": 35, "lambda_times_mean_square_phonon_energy_meV2": 450, "phonon_energy_below_which_half_of_lambda_lies_meV": 27, "highest_phonon_energy_meV": 86}, "structure": {"cell": {"a": 17.243, "b": 2.964, "c": 7.213, "beta": 105.86}, "sites": [["Ga", "4i", 0.0619, 0, 0.6874], ["Ti", "2a", 0, 0, 0], ["Ti", "4i", 0.2101, 0, 0.6541], ["Ti", "4i", 0.3385, 0, 0.0394], ["Ti", "4i", 0.4259, 0, 0.6194], ["O", "4i", 0.2343, 0, 0.1475], ["O", "4i", 0.3108, 0, 0.5414], ["O", "4i", 0.4193, 0, 0.8831]], "relaxed_in": "r²SCAN", "starting_structure": "a calculated one from the Open Quantum Materials Database"}, "ground_state": {"method": "r²SCAN", "program": "dft", "energy_above_hull_meV_per_atom": 0, "magnetic_order": "none"}, "notes_on_the_results": {"notes": ["The anisotropic transition temperature is from equations that let the gap vary over the Fermi surface, and follow the density of states away from the Fermi level. At a quarter of that temperature, the middle 90% of the states at the Fermi level have gaps of 0.035 to 0.059 meV, a spread of 52% of their mean. With a transition under 1 K, that spread is unsure, and isn't among the values.", "With an eighth of the points on the mesh for the Fermi surface, λ comes out within 1%, and the transition within 0.1 K. The density of states on the mesh for the Fermi surface is 3% above the converged one, so λ is probably about as much too high. The figure that is given for the states at the Fermi level is the converged one, and not the mesh's. The phonons' own mesh wasn't refined. At q = (0.5, 0.5, 0), q = (0.5, 0.5, −0.5), q = (1, 0, 0) and q = (1, 0, −0.5) in the reciprocal axes of the cell that is given, where a distortion would double the primitive cell, the phonons are merely interpolated, so an instability there could be missed."]}, "run_times": {"this_property": ["r²SCAN single point, 2 runs (15 atoms): 30 s (60 k-points) and 65 s (560 k-points) on 4 vCPUs.", "r²SCAN relaxation (15 atoms, 225 k-points, 3 steps): 20 s on 4 vCPUs (AMD EPYC 9R45).", "r²SCAN DFPT electron–phonon coupling with its ground state, Boltzmann resistivity and Eliashberg equations (15 atoms, 270 k-points, 10-point q-mesh, 5,120-point fine k- and q-mesh): 93 min on 60 vCPUs (Intel Xeon).", "Together these used 93 vCPU-hours."]}}